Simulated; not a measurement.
{"formula": "MgTi2FeIr2Ga2", "space_group": "P-4m2", "property": "Mössbauer parameters", "of": {"nucleus": "193Ir"}, "method": {"name": "r²SCAN", "program": "dft", "known_error": "These runs use the DFT code's usual PAW data, as the ground state did."}, "notes": ["The hyperfine field rests on the calculated magnetic order, leaves out its orbital and dipolar parts, which can be as large, and isn't given as a value. It has hardly been tested at this nucleus, and may be several times off.", "Spin–orbit coupling is left out, which can move the gradients at and beside Ir. In our tests it moved some heavy elements' by next to nothing, and Bi's in Bi₂Se₃ by over half.", "The gradients are those of the magnetic state, whose order, uneven filling of the orbitals or slight distortion can give a site a gradient or an asymmetry that the structure's symmetry forbids.", "The remaining notes are on the crystal's structure and ground state.", "r²SCAN puts the magnetic metals Cr, Fe and Co too low in energy beside many of their compounds, so one that has been made can seem unstable, most of all where that element is among its competing phases.", "r²SCAN can give a metal moments that are too large, or that the real one lacks, and can choose the wrong order."], "structure": {"cell": {"a": 4.313, "c": 6.197}, "sites": [["Mg", "1a", 0, 0, 0], ["Ti", "2g", 0, 0.5, 0.2654], ["Fe", "1c", 0.5, 0.5, 0.5], ["Ir", "1b", 0.5, 0.5, 0], ["Ir", "1d", 0, 0, 0.5], ["Ga", "2g", 0, 0.5, 0.7402]], "relaxed_in": "r²SCAN", "starting_structure": "a calculated one from the Open Quantum Materials Database"}, "values": {"sites": {"Ir1": {"isomer_shift_mm_per_s": 0.5, "quadrupole_splitting_mm_per_s": 0.8, "Vzz_1e21_V_per_m2": 5.21, "asymmetry": 0, "Vzz_axis": "along c", "contact_hyperfine_field_T": null}, "Ir2": {"isomer_shift_mm_per_s": 0.96, "quadrupole_splitting_mm_per_s": -1.03, "Vzz_1e21_V_per_m2": -6.66, "asymmetry": 0, "Vzz_axis": "along c", "contact_hyperfine_field_T": null}}, "mean_isomer_shift_mm_per_s": 0.73}, "ground_state": {"method": "r²SCAN", "program": "dft", "energy_above_hull_meV_per_atom": 62, "magnetic_order": "antiferromagnetic"}, "notes_on_the_results": {"notes": ["The parameters are for atoms at rest. Velocities are for the γ ray of 73 keV. The splitting has the sign of eQVzz, for the ground level's tabulated quadrupole moment Q of +751 mb (Stone, IAEA, INDC(NDS)-0833, 2021). A site's number counts its element's sites in the structure's order.", "At Ir1 the calculation gives a contact hyperfine field of size 8.6 T.", "At Ir2 the calculation gives a contact hyperfine field of zero.", "By Löwdin's projections in the DFT code, Ir1's d orbitals hold 8.14 electrons, and dxy + dx²−y² − (dxz + dyz)/2 − dz² is +0.07, with z along the axis of Vzz; Ir2's d orbitals hold 8.05 electrons, and dxy + dx²−y² − (dxz + dyz)/2 − dz² is −0.06, with z along the axis of Vzz. These counts move charge from anions to cations, so they compare only between sites with like neighbours, and to about 0.03 electron. A positive imbalance makes Vzz more positive, but uneven p orbitals, which aren't counted, often outweigh it.", "The isomer shift is against Ir metal, from the density at the nucleus by a straight line that is fitted to the measured shifts of 7 sites. So few sites make the known error itself unsure, and five of them are complex ions, which we calculated in salts of our own choice."]}, "run_times": {"this_property": ["r²SCAN single point with electric field gradients (16 atoms, 864 k-points, spin-polarised): 3.9 min on 16 vCPUs (Intel Xeon).", "r²SCAN single point with electric field gradients on a coarser k-mesh as a check (16 atoms, 392 k-points, spin-polarised): 9.5 min on 4 vCPUs (Intel Xeon).", "r²SCAN single point (16 atoms, 392 k-points, spin-polarised): 70 s on 16 vCPUs (AMD EPYC).", "Together these used 2.0 vCPU-hours."]}}